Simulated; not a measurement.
{"material": "rutile TiO₂ with 2 Mg for Ti and 4 Sb for Ti in 12 formula units, in the lowest arrangement found, stress-free", "wanted": "its permittivity, soft modes and gap, as a capacitor's dielectric", "series": ["rutile TiO₂ with 2 Mg for Ti and 4 M for Ti in 12 formula units, in the lowest arrangement found, stress-free: M changes", "rutile TiO₂ with 2 Mg for Ti in 12 formula units, made neutral, in the lowest arrangement found, stress-free: what makes it neutral changes", "rutile TiO₂ with n times 1 Mg for Ti and 2 Sb for Ti, in the lowest arrangement found, stress-free: the share changes", "rutile TiO₂ with 2 M for Ti and 4 Sb for Ti in 12 formula units, in the lowest arrangement found, stress-free: M changes"], "method": "Plane-wave PAW DFT in VASP 6.6.1 (a patched build, r10), at 0 K and without spin, in a neutral periodic cell, Ti₆Mg₂Sb₄O₂₄. It has a cutoff of 600 eV, mostly the GW potentials, a correction for Pulay stress, and 8 k-points, moved a quarter of a step off Γ. The learned potential PET-MAD relaxed all 606 distinct arrangements of the added and missing atoms. It then searched for distortions from 222 shaken starts, and PBEsol relaxed its lowest 8 minima and went on from the lowest. The arrangements had two searches, of which the second and longer favoured symmetric ones, and replaced the first only if PBEsol put it 3 meV per formula unit lower. As the cell repeats, its added Sb and Mg atoms form endless sheets of sites under 4.7 Å apart. Each functional relaxed the atoms and the lattice itself, and went on downhill wherever a vibration at Γ was unstable, alone or with a strain, whose stiffness was taken from the learned potential. So only distortions with this cell's period were tried. Force constants are by central differences: along all 105 directions in PBEsol, and along the soft and polar ones (11 in r²SCAN+rVV10 and 11 in the LDA) in the others, with PBEsol's between the rest. Optical permittivities and Born charges are by perturbation theory, which VASP doesn't have for meta-GGAs. So each permittivity that is labelled r²SCAN+rVV10 has that functional's structure and forces, but PBEsol's optical part and Born charges on that structure. For fields of 1 MV/cm, the atoms are relaxed at fixed strain under the field's forces on their zero-field Born charges, with the symmetry that the field leaves. Gaps are on a finer mesh through Γ. A hybrid's is for the r²SCAN+rVV10 structure, as PBEsol's gap there plus the hybrid's change from it on a coarse mesh. The dielectric-dependent hybrid is PBE0 with its share of exact exchange set to 1 over PBEsol's mean optical permittivity there.", "definitions": "Permittivities are relative and at fixed strain, for one domain with classical ions at 0 K, and have no part from moving walls, hopping defects or carriers. a, b and c are the conventional axes of the ideal rutile structure, as this cell deforms them. Where it shears them, values along a, b and c are along the three perpendicular directions that lie nearest to them. A mean is a third of the trace. A numerical range is for every force constant being 0.1 eV/Å² stiffer or softer, and a permittivity is given as over a value where a direction that carries a dipole is too flat to resolve. The permittivity between two fields is the change in electric displacement over the change in field, each applied to the relaxed cell. An axis's soft mode is the lowest transverse vibration that gives at least a tenth of the ions' permittivity along it, or else the one that gives most. Where several give about a tenth, a slight change in the forces can change which that is. A negative frequency is an imaginary one. A polar distortion is one that allows a polarisation which the ions on their ideal sites wouldn't, and may be only a dopant's off-centring. Shifts are from the nearest ideal sites, less the anions' mean shift. Their polarisation has no part from the electrons, and includes that of the atoms that move around a dopant or vacancy, which isn't ferroelectricity. Space groups hold within 0.012 Å, and coordinations are Hoppe's effective ones. A cell's framework is the bonds of the cations on Ti's sites, up to 1.3 times each one's mean length. The cell counts as its phase while it keeps most of the ideal framework's bonds, gains few others, and keeps roughly its shape, so it may be tilted, distorted, or rebuilt around a dopant.", "known_errors": ["Against measurements, where the first method is judged by marks that were set beforehand. In these checks alone, a cell with any polar distortion counts as having a 1/ε of 0, since none of the measured crystals is ferroelectric.", "1/ε of rutile, anatase, SnO₂ and GeO₂ at room temperature, in r²SCAN+rVV10, PBEsol and the LDA: 7 values are off by a mean 27%, 31% and 21%, or with signs −23%, −31% and −19% (mark 20%). That misses.", "1/ε of rutile, titanates and BaZrO₃ under 50 K, in r²SCAN+rVV10, PBEsol and the LDA: 6 values are off by a mean 32%, 49% and 31%, or with signs −27%, −49% and −2.7% (mark 20%). That misses.", "1/ε between undoped oxides or their axes, in r²SCAN+rVV10, PBEsol and the LDA: 20 changes are off by 23%, 24% and 26% of their mean size (mark 50%); the sign is right in 20, 20 and 20 of 20 (mark 80%). That passes. Scored again afterwards, with each polar cell's own permittivity: 20 changes are off by 24%, 26% and 26% of their mean size; the sign is right in 20, 19 and 20 of 20.", "1/ε with doping or alloying, in rutile, perovskites and MgO, where Al in rutile has only a sign, in r²SCAN+rVV10, PBEsol and the LDA: 7 changes are off by 132%, 122% and 136% of their mean size (mark 50%); the sign is right in 8, 5 and 7 of 10 (mark 80%). That misses. Scored again afterwards, with each polar cell's own permittivity: 7 changes are off by 62%, 72% and 63% of their mean size; the sign is right in 8, 6 and 7 of 10.", "SrTiO₃'s permittivity between ±1 MV/cm at room temperature, from a fit that is probably extrapolated, and which of two directions in rutile a field lowers more, in r²SCAN+rVV10, PBEsol and the LDA: 1 value is off by 39%, 54% and 17%, or with signs 39%, 54% and 17% (mark 30%); the sign is right in 1, 1 and 1 of 1 (mark 100%). That misses.", "Undoped oxides' soft modes at room temperature, in r²SCAN+rVV10, PBEsol and the LDA: 11 values are off by a mean 17%, 27% and 15%, or with signs −14%, −27% and −9% (mark 15%). That misses.", "Undoped oxides' lattice constants at room temperature, in r²SCAN+rVV10, PBEsol and the LDA: 12 values are off by a mean 0.2%, 0.3% and 1.2%, or with signs −0.2%, −0.3% and −1.2% (mark 0.5%). That passes.", "Undoped oxides' optical permittivity, which for the first method is PBEsol's on its structure, in r²SCAN+rVV10, PBEsol and the LDA: 7 values are off by a mean 15%, 16% and 15%, or with signs 15%, 16% and 15% (mark 10%). That misses.", "Undoped oxides' gaps, mostly optical ones, in HSE06, the dielectric-dependent hybrid, r²SCAN+rVV10, PBEsol and the LDA: 18 values are off by a mean 8%, 6%, 29%, 42% and 40%, or with signs −2.6%, 3.0%, −29%, −42% and −40% (mark 10%); 11 changes are off by 38%, 20%, 38%, 48% and 43% of their mean size (mark 50%); the sign is right in 10, 11, 10, 9 and 10 of 11 (mark 80%). That passes.", "Undoped rutile TiO₂ is much too soft here. Its permittivity in r²SCAN+rVV10 is about 270 along a and 440 along c, against a measured 90 and 167 at room temperature, and 115 and 251 at 4 K (Samara and Peercy). So it probably turns polar too readily with strain or dopants. In PBEsol even the stress-free crystal distorts, by its vibration at (½, ½, ¼), which the real one doesn't.", "A ferroelectric cell's permittivity is that of one frozen domain. So a dopant or strain that makes it more polar can lower it here, and yet raise it at room temperature, by bringing the Curie point nearer. No such permittivity has a check against measurements.", "A finer k-mesh moved a soft mode's force constant by up to 0.1 eV/Å² in rutile, anatase and SrTiO₃, which is about 3% of a permittivity of 100, and 30% of one of 1,000. Equivalent axes can differ by as much. Four cases were repeated whole on finer meshes, which moved their gaps by under 1%.", "In the first 63 repeats in Quantum ESPRESSO, with other potentials, PBEsol's 1/ε differed by a median 3%. Soft crystals differed more: KTaO₃'s permittivity was about 330 here and 2,500 there, and BaO's 109 and 75.", "A doped cell is one arrangement, and not an average over them. So the arrangement, and the cell's shape, can decide the sign of a change, and of a trend with the share.", "The learned potential slightly favours polar forms. Of the first 135 cells that were searched again from another seed, two ended lower, by 1 and 4 meV per formula unit. "], "static_permittivity_along_a_b_c": {"r²SCAN+rVV10": [32.8, 32.8, 21.2], "PBEsol": [43.8, 43.8, 22.5], "LDA": [32.9, 32.9, 21.2]}, "mean_static_permittivity": {"r²SCAN+rVV10": 29.0, "PBEsol": 36.7, "LDA": 29.0}, "principal_static_permittivities": {"r²SCAN+rVV10": [21.2, 31.5, 34.2], "PBEsol": [22.5, 39.0, 48.7], "LDA": [21.2, 31.9, 33.9]}, "optical_permittivity_along_a_b_c": {"PBEsol on the r²SCAN+rVV10 structure": [5.24, 5.24, 5.72], "PBEsol": [5.27, 5.27, 5.75], "LDA": [5.22, 5.22, 5.72]}, "along b (the most polarisable axis in PBEsol)": {"static_permittivity's_numerical_range": {"r²SCAN+rVV10": [31.9, 33.9], "PBEsol": [40.8, 48.5], "LDA": [31.9, 34.2]}, "permittivity_between_fields_of_±1_MV_per_cm": {"r²SCAN+rVV10": 32.8, "PBEsol": 41.6, "LDA": 32.6}, "polarisation_gained_in_each_field_uC_per_cm2": {"r²SCAN+rVV10": [2.82, 2.82], "PBEsol": [3.6, 3.6], "LDA": [2.8, 2.8]}, "energy_stored_in_each_field_J_per_cm3": {"r²SCAN+rVV10": [1.41, 1.41], "PBEsol": [1.75, 1.75], "LDA": [1.39, 1.39]}}, "soft_mode_along_a_b_c_per_cm": {"r²SCAN+rVV10": [70, 70, 175], "PBEsol": [49, 49, 166], "LDA": [65, 65, 170]}, "its_share_of_the_ions'_permittivity": {"r²SCAN+rVV10": [0.18, 0.18, 0.15], "PBEsol": [0.32, 0.32, 0.16], "LDA": [0.18, 0.18, 0.14]}, "the_cell's_lowest_and_highest_optical_vibration_per_cm": {"PBEsol": [48, 798]}, "gap_eV": {"r²SCAN+rVV10": 2.5, "PBEsol": 2.0, "LDA": 1.99, "HSE06": 3.79, "dielectric-dependent hybrid": 3.88}, "dielectric-dependent_hybrid's_share_of_exact_exchange": 0.185, "space_group": {"r²SCAN+rVV10": "Pmmn", "PBEsol": "Pmmn", "LDA": "Pmmn"}, "a_b_c_A": {"r²SCAN+rVV10": [4.623, 4.623, 3.043], "PBEsol": [4.641, 4.641, 3.047], "LDA": [4.599, 4.599, 3.023]}, "angles_deg": {"r²SCAN+rVV10": [90.0, 90.0, 90.5], "PBEsol": [90.0, 90.0, 90.5], "LDA": [90.0, 90.0, 90.5]}, "volume_per_formula_unit_A3": {"r²SCAN+rVV10": 32.52, "PBEsol": 32.81, "LDA": 31.97}, "mean_polar_shift_of_Ti_along_a_b_c_A": {"r²SCAN+rVV10": [0.0, 0.0, 0.0], "PBEsol": [0.0, 0.0, 0.0], "LDA": [0.0, 0.0, 0.0]}, "what_explains_them_in_r²SCAN+rVV10": {"by_element": {"Ti": {"mean_bond_A": 1.945, "shortest_bond_A": 1.86, "coordination": 5.6, "largest_shift_A": 0.17, "mean_PBEsol_born_charge_along_a_b_c_e": [5.28, 5.28, 6.04]}, "Sb": {"mean_bond_A": 1.984, "shortest_bond_A": 1.953, "coordination": 6.0, "largest_shift_A": 0.04, "mean_PBEsol_born_charge_along_a_b_c_e": [5.46, 5.46, 5.06]}, "Mg": {"mean_bond_A": 2.058, "shortest_bond_A": 2.049, "coordination": 6.0, "largest_shift_A": 0.02, "mean_PBEsol_born_charge_along_a_b_c_e": [2.31, 2.31, 2.79]}, "O": {"largest_shift_A": 0.09, "mean_PBEsol_born_charge_along_a_b_c_e": [-2.42, -2.42, -2.58]}}, "framework's_bonds": {"ideal": 72, "lost": 0, "new": 0}, "valence_edge": {"over_the_mean_potential_at_the_oxygen_cores_eV": 122.72, "elements'_shares": {"O": 0.99}}, "conduction_edge": {"over_the_mean_potential_at_the_oxygen_cores_eV": 125.22, "elements'_shares": {"Ti": 0.78, "O": 0.12, "Sb": 0.09}}}, "changes": {"from": "rutile TiO₂, stress-free", "1000 over the mean static permittivity": {"r²SCAN+rVV10": 31.4, "PBEsol": 25.1, "LDA": 30.4, "methods_agree_on_the_sign": "yes"}, "the permittivity between fields of ±1 MV/cm along the most polarisable axis": {"r²SCAN+rVV10": -271.2, "PBEsol": -373.4, "LDA": -239.4, "methods_agree_on_the_sign": "yes"}, "the gap, in eV": {"r²SCAN+rVV10": 0.29, "PBEsol": 0.13, "LDA": 0.15, "HSE06": 0.39, "dielectric-dependent hybrid": 0.88, "methods_agree_on_the_sign": "yes"}}, "r²SCAN+rVV10_structure": {"cell_A": [[4.603, 4.603, 0.0], [4.643, -4.643, 0.0], [0.0, 0.0, -9.129]], "fractional_positions": {"Ti": "0.0000 0.5000 0.8445; 0.5000 0.0000 0.8222; 0.0000 0.0000 0.3145; 0.0000 0.0000 0.0090; 0.5000 0.5000 0.6577; 0.5000 0.5000 0.3521", "Sb": "0.0000 0.5000 0.5001; 0.0000 0.0000 0.6709; 0.5000 0.0000 0.1665; 0.5000 0.5000 0.9958", "Mg": "0.0000 0.5000 0.1688; 0.5000 0.0000 0.4979", "O": "0.0000 0.1972 0.8354; 0.0000 0.8028 0.8354; 0.1945 0.5000 0.6688; 0.0000 0.1923 0.5013; 0.0000 0.8077 0.5013; 0.2017 0.5000 0.3417; 0.0000 0.1881 0.1622; 0.0000 0.8119 0.1622; 0.1987 0.5000 0.9916; 0.5000 0.3028 0.8312; 0.3013 0.0000 0.6751; 0.6987 0.0000 0.6751; 0.5000 0.3119 0.5045; 0.2983 0.0000 0.3249; 0.7017 0.0000 0.3249; 0.5000 0.3077 0.1654; 0.3055 0.0000 0.9978; 0.6945 0.0000 0.9978; 0.5000 0.6972 0.8312; 0.5000 0.6881 0.5045; 0.5000 0.6923 0.1654; 0.8055 0.5000 0.6688; 0.7983 0.5000 0.3417; 0.8013 0.5000 0.9916"}}, "run_times": ["a search with the learned potential PET-MAD, 3 runs (36 atoms): 189 to 250 s each on 16 vCPUs (AMD EPYC, Intel Xeon).", "a search with the learned potential PET-MAD, 3 runs (36 atoms): 298 to 489 s each on 32 vCPUs (AMD EPYC, Intel Xeon).", "PBEsol relaxation in VASP, 27 runs (36 atoms): 176 to 1,122 s each on 32 vCPUs (AMD EPYC, Intel Xeon).", "PBEsol forces on displaced atoms in VASP, 14 runs (36 atoms): 1,028 to 2,321 s each on 32 vCPUs (AMD EPYC, Intel Xeon).", "r²SCAN+rVV10 relaxation in VASP, 5 runs (36 atoms): 732 to 1,875 s each on 32 vCPUs (AMD EPYC, Intel Xeon).", "PBEsol permittivity and Born charges by perturbation theory in VASP, 3 runs (36 atoms): 1,720 to 2,640 s each on 32 vCPUs (AMD EPYC, Intel Xeon).", "r²SCAN+rVV10 forces on displaced atoms in VASP, 8 runs (36 atoms): 943 to 1,706 s each on 32 vCPUs (AMD EPYC, Intel Xeon).", "LDA relaxation in VASP, 4 runs (36 atoms): 352 to 691 s each on 32 vCPUs (AMD EPYC).", "LDA forces on displaced atoms in VASP, 5 runs (36 atoms): 491 to 2,501 s each on 32 vCPUs (AMD EPYC, Intel Xeon).", "r²SCAN+rVV10 relaxation under constant forces in VASP (36 atoms): 1,230 s on 32 vCPUs (AMD EPYC).", "r²SCAN+rVV10 levels on a fine mesh in VASP (36 atoms): 757 s on 32 vCPUs (AMD EPYC).", "PBEsol relaxation under constant forces in VASP (36 atoms): 348 s on 32 vCPUs (AMD EPYC).", "PBEsol levels on a fine mesh in VASP, 4 runs (36 atoms): 419 to 599 s each on 32 vCPUs (AMD EPYC, Intel Xeon).", "LDA permittivity and Born charges by perturbation theory in VASP (36 atoms): 2,180 s on 32 vCPUs (AMD EPYC).", "LDA relaxation under constant forces in VASP (36 atoms): 244 s on 32 vCPUs (AMD EPYC).", "LDA levels on a fine mesh in VASP (36 atoms): 410 s on 32 vCPUs (AMD EPYC).", "HSE06 single point in VASP, 3 runs (36 atoms): 992 to 1,451 s each on 32 vCPUs (AMD EPYC, Intel Xeon).", "dielectric-dependent hybrid single point in VASP (36 atoms): 1,502 s on 32 vCPUs (AMD EPYC)."]}